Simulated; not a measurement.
{"step": "CCHCHCC* → CCHCHC* + C*", "face": "Rh(100)", "about": "Part of a network of reactions for the thermal atomic layer deposition of Rh on itself. The slab was cut from the crystal at rev-vdW-DF2's lattice (a = 3.811 Å), and is 7.6 Å thick, with its lowest 60% of atoms held. In rev-vdW-DF2 its surface energy is 14% above that of the lowest face that was tried, (111). In rev-vdW-DF2's tests of this slab with Cl, CO and an adatom, a finer k-mesh than the energies' moved an energy of adsorption by up to 0.01 eV (0.6%), a wider cell (where the site was the same) by 0.007 eV (0.4%), and more held layers by 0.02 eV (1.1%), where the percentages are of those energies' mean size.", "method": "Plane-wave PAW DFT in our DFT code. rev-vdW-DF2 made the structures and vibrations, from starts that learned potentials proposed, and r²SCAN+rVV10, optB88-vdW and RPBE are single points on those structures. optB88-vdW is close kin to rev-vdW-DF2, so their agreement shows little, and RPBE has no dispersion, so it binds large fragments too weakly. A star marks what is adsorbed. Each fragment is alone in its cell on a clean face, where a film that grows is crowded and rough. Energies are electronic, with no zero-point energy unless they say so. The slab is Rh80, with its lowest 48 atoms held, in a cell of 1.16 nm² by 25 Å, with a dipole correction. Its k-mesh is 2×2 shifted for structures and 3×3 for energies, which are extrapolated from a Gaussian smearing of 0.2 eV. Each energy had a search for lower electronic states. rev-vdW-DF2's also tested for a magnet, and the other methods have spin only where it found one. Wavenumbers are with the slab held still, so by the reduced mass the stretch of a bond to one of its atoms is too low, by up to about half where that atom is much the lighter. Reactants and products are each at their lowest found, and apart, from runs that aren't among those timed here. Atoms count as bonded within 1.22 times the sum of their covalent radii plus 0.1 Å, and hollows of different stacking aren't told apart.", "search": "The learned potential PET-MAD began 18 scans and 40 guesses with the bonds half made, and refined the lowest, which it also tried at 24 other places. Another learned potential climbed from 32 copies of the lowest tops. DFT tried 3 of the lowest paths, and a lower one may exist. Moves between sites and conformers are taken to be faster than the step. One calculator jumped between all these structures, which is the likely cause of any warning on its trajectory's energy.", "known_errors": ["Against 15 barriers of small molecules on Ru, Rh, Ir and NiAl, derived from measurements (three are those of functionals that match molecular beams, one of them RPBE), the mean absolute error was 0.41 eV (46% of the mean size) in rev-vdW-DF2, 0.50 (55%) in r²SCAN+rVV10, 0.35 (39%) in optB88-vdW and 0.16 (18%) in RPBE. On average rev-vdW-DF2 put the 7 from the gas 0.56 eV (77%) too low, the 5 splittings on the surface 0.29 eV (31%) too low and the 3 recombinations 0.28 eV (22%) too high. In rev-vdW-DF2, 29 differences between them of over 0.2 eV (0.87 on average) were 58% off, and 86% had the right sign. So rev-vdW-DF2 missed our pass mark (0.2 eV and 25%, with differences under 50% off and 85% right in sign). RPBE met it. Trends between faces are barely tested. No measured case had a halogen, a precursor or a large ligand, or was on Mo or a silicide.", "A random 162 steps were searched again on PET-MAD alone, about three times as hard and from another seed. In rev-vdW-DF2 its top was over 0.1 eV lower (about 14% of a typical barrier) in 24, and that much higher in 11. Only 10 of the lower ones were converged saddles that lead to the products, and those were at most 0.5 eV lower.", "As a test of the program alone, VASP made r²SCAN+rVV10 single points on the same structures for 1099 steps of smaller fragments without spin. Its barriers differed from our DFT code's by a mean 0.004 eV (0.6% of their mean size), and by at most 0.03."], "outcome": "The top is a saddle that was converged on DFT's forces, with a negative curvature along its mode. DFT relaxations from its two sides gave the structures before and after it. Those could stop at 0.05 eV/Å, so either may be a shelf and no true minimum.", "top_above_the_reactants_eV": {"rev-vdW-DF2": 0.86, "r²SCAN+rVV10": 0.79, "optB88-vdW": 0.99, "RPBE": 0.99, "range": "0.20 eV, 22% of their mean size (0.20 eV without RPBE)"}, "reaction_energy_eV": {"rev-vdW-DF2": -1.08, "r²SCAN+rVV10": -1.31, "optB88-vdW": -0.9, "RPBE": -0.89, "range": "0.42 eV, 40% of their mean size (0.41 eV without RPBE)", "signs": "agree"}, "rates": {"about": "By transition-state theory, at kT/h over the highest in free energy of the top and the two sides, with no tunnelling, diffusion or count of equivalent paths. Where two fragments meet, a constant is per site, and is to be multiplied by both coverages. The adsorbate's atoms vibrate harmonically on a rigid slab, with imaginary modes and those under 50 cm⁻¹ raised to that, which understates the entropy of what is loosely bound.", "°C": [200, 300, 400], "forward": {"rev-vdW-DF2_zero_point_change_to_the_top_eV": -0.05, "rev-vdW-DF2_prefactor_over_the_top_at_300_°C_per_s": "1.4e+12", "log10_rate_constant_per_s": {"rev-vdW-DF2": [3.4, 5.0, 6.1], "r²SCAN+rVV10": [4.2, 5.6, 6.6], "optB88-vdW": [2.1, 3.8, 5.1], "RPBE": [2.1, 3.9, 5.1], "range": [2.1, 1.8, 1.5], "range_without_RPBE": [2.1, 1.8, 1.5]}}, "backward": {"rev-vdW-DF2_zero_point_change_to_the_top_eV": -0.02, "rev-vdW-DF2_prefactor_over_the_top_at_300_°C_per_s": "6.5e+12", "log10_rate_constant_per_s": {"rev-vdW-DF2": [-7.7, -4.1, -1.5], "r²SCAN+rVV10": [-9.4, -5.5, -2.7], "optB88-vdW": [-7.1, -3.6, -1.1], "RPBE": [-7.0, -3.5, -1.1], "range": [2.4, 2.0, 1.6], "range_without_RPBE": [2.3, 1.9, 1.6]}}}, "in_rev-vdW-DF2": {"apart": {"CCHCHCC*": "C to 4 Rh (×2); C to 1 Rh", "C*": "C to 5 Rh", "CCHCHC*": "C to 4 Rh (×2); C to 1 Rh (×2)"}, "along_the_path": {"before": {"eV_against_the_top_on_the_structures_mesh": -0.81, "parting_C1–C2_Å": 1.38, "bonded": "C to 4 Rh (×2); C to 2 Rh"}, "top": {"eV_against_the_top_on_the_structures_mesh": 0.0, "parting_C1–C2_Å": 1.81, "bonded": "C to 4 Rh (×2); C to 2 Rh; C to 1 Rh (×2)"}, "after": {"eV_against_the_top_on_the_structures_mesh": -1.69, "parting_C1–C2_Å": 3.02, "bonded": "C to 5 Rh; C to 4 Rh (×2); C to 1 Rh (×2)"}}, "at_the_top": {"bonds_to_the_slab_Å": {"C1–Rh(s)": [2.05, 2.05, 2.06, 2.07], "C2–Rh(s)": [1.95, 1.96], "C3–Rh(s)": [2.44], "C5–Rh(s)": [2.2], "C7–Rh(s)": [2.09, 2.1, 2.13, 2.15]}, "own_bonds_Å": {"C1–C2": 1.81, "C2–C3": 1.44, "C3–H4": 1.09, "C3–C5": 1.44, "C5–H6": 1.09, "C5–C7": 1.45}, "bader_charge_e": -1.0, "bader_charges_e": {"C1": -0.43, "C2": -0.22, "C3": -0.04, "H4": 0.07, "C5": -0.05, "H6": 0.07, "C7": -0.4}, "work_function_eV": {"clean": 5.37, "with_it": 4.97}, "d_band_centre_of_the_bonded_atoms_when_clean_eV": -1.69, "largest_move_of_a_slab_atom_Å": 0.23, "wavenumbers_cm-1": "467i 182 245 325 330 391 397 440 453 485 556 738 776 854 1010 1082 1118 1281 1315 3047 3062", "structure_Å": "C1 0.00 0.00 0.77; C2 -1.72 -0.08 1.33; C3 -2.76 -0.57 2.20; H4 -3.22 0.08 2.95; C5 -3.12 -1.96 2.13; H6 -3.80 -2.38 2.87; C7 -2.61 -2.73 1.02; Rh(s) -1.23 -1.45 0.01; Rh(s) -1.35 1.43 0.17; Rh(s) 1.42 -1.35 0.09; Rh(s) 1.38 1.36 0.10; Rh(s) -3.99 -1.29 0.22; Rh(s) -1.27 -4.04 0.07; Rh(s) -3.94 -4.03 0.06"}}, "run_times": ["a search for a fragment's poses with the learned potential PET-MAD (87 atoms): 966 s on 16 vCPUs (Intel Xeon).", "a search for a step's saddles with the learned potential PET-MAD (87 atoms): 647 s on 16 vCPUs (Intel Xeon).", "rev-vdW-DF2 search for a saddle and its ends in our DFT code, with the learned potential PET-MAD choosing the steps, 2 runs (87 atoms): 764 to 1,411 s each on 16 vCPUs (AMD EPYC, Intel Xeon).", "rev-vdW-DF2 relaxation of a slab in our DFT code (80 atoms): 67 s on 16 vCPUs (Intel Xeon).", "rev-vdW-DF2 single point on a slab in our DFT code, with a search for lower electronic states, 3 runs (80 to 87 atoms): 36 to 509 s each on 16 vCPUs (AMD EPYC, Intel Xeon).", "r²SCAN+rVV10 single point on a slab in our DFT code, with a search for lower electronic states, 2 runs (80 to 87 atoms): 157 to 488 s each on 16 vCPUs (AMD EPYC, Intel Xeon).", "optB88-vdW single point on a slab in our DFT code, with a search for lower electronic states, 2 runs (80 to 87 atoms): 98 to 129 s each on 16 vCPUs (AMD EPYC, Intel Xeon).", "RPBE single point on a slab in our DFT code, with a search for lower electronic states, 2 runs (80 to 87 atoms): 72 to 153 s each on 16 vCPUs (AMD EPYC, Intel Xeon).", "searches for saddles and their ends with a learned potential, and not DFT (87 atoms): 27 s on one shared H100.", "rev-vdW-DF2 force constants of an adsorbate by finite differences in our DFT code, 2 runs (87 atoms): 612 to 993 s each on 16 vCPUs (AMD EPYC, Intel Xeon)."]}